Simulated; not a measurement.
{"formula": "Ho2Co3Ge5", "space_group": "C2/c", "property": "electric field gradients and quadrupole couplings", "method": {"name": "r²SCAN", "program": "our DFT code", "known_error": "In our tests on 74 crystals, none a known magnet or with a U, 83 quadrupole couplings lay typically 10% from the measured ones, but small ones can be far off, and in four salts with nearly degenerate d orbitals Fe's Mössbauer splittings were mostly 1.6 to 3 times too large."}, "notes": ["The gradients are for atoms at rest. Vzz is the tensor's principal value of largest size. A coupling is the size of eQVzz/h, for the isotope's tabulated quadrupole moment Q (Stone, IAEA, INDC(NDS)-0833, 2021). A site's number counts its element's sites in the structure's order.", "The gradients are those of the magnetic state, whose order, uneven filling of the orbitals or slight distortion can give a site a gradient or an asymmetry that the structure's symmetry forbids. Where it makes a site's atoms differ, the largest is given. An NQR line leaves out the hyperfine field of that order, which would split it.", "In our tests on five metals of lanthanides with 4f in the core, each relaxed in both codes, our DFT code's and VASP's gradients at atoms other than the lanthanide and Pt differed by up to a quarter, and small ones and their asymmetries by more.", "Any hyperfine field from the 4f moments of Ho is left out.", "The remaining notes are on the crystal's structure and ground state.", "Ho is calculated as trivalent, with its 4f electrons held in the core, so their moment and levels are left out. Its PAW file is pslibrary's, regenerated with an added f projector that was set by agreement with VASP.", "r²SCAN can give a metal moments that are too large, or that the real one lacks, and can choose the wrong order."], "values": {"sites": {"Ho": {"Vzz_1e21_V_per_m2": null}, "Co1": {"Vzz_1e21_V_per_m2": 3.67, "asymmetry": 0.48, "Vzz_axis": "along b (towards a neighbouring Ge)", "isotope": "59Co", "quadrupole_coupling_size_MHz": 37.3, "highest_NQR_line_MHz": 7.79}, "Co2": {"Vzz_1e21_V_per_m2": -4.12, "asymmetry": 0.21, "Vzz_axis": "at 33° to its shortest bond (to Ge)", "isotope": "59Co", "quadrupole_coupling_size_MHz": 41.8, "highest_NQR_line_MHz": 8.92}, "Ge1": {"Vzz_1e21_V_per_m2": -6.87, "asymmetry": 0.49, "isotope": "73Ge", "quadrupole_coupling_size_MHz": 32.6, "highest_NQR_line_MHz": 5.32}, "Ge2": {"Vzz_1e21_V_per_m2": -8.15, "asymmetry": 0.15, "isotope": "73Ge", "quadrupole_coupling_size_MHz": 38.6, "highest_NQR_line_MHz": 6.42}, "Ge3": {"Vzz_1e21_V_per_m2": 13.9, "asymmetry": 0.06, "isotope": "73Ge", "quadrupole_coupling_size_MHz": 66.0, "highest_NQR_line_MHz": 11.0}, "Ge4": {"Vzz_1e21_V_per_m2": -12.7, "asymmetry": 0.29, "isotope": "73Ge", "quadrupole_coupling_size_MHz": 60.2, "highest_NQR_line_MHz": 9.96}}}, "structure": {"cell": {"a": 10.938, "b": 11.692, "c": 5.705, "beta": 119.49}, "sites": [["Ho", "8f", 0.2338, 0.1383, 0.2329], ["Co", "4e", 0, 0.5045, 0.25], ["Co", "8f", 0.0989, 0.1399, 0.6205], ["Ge", "4e", 0, 0.0091, 0.25], ["Ge", "4e", 0, 0.2697, 0.25], ["Ge", "4e", 0, 0.7167, 0.25], ["Ge", "8f", 0.168, 0.4068, 0.1727]], "relaxed_in": "r²SCAN", "starting_structure": "a calculated one from the Materials Project"}, "ground_state": {"method": "r²SCAN", "program": "our DFT code", "energy_above_hull_meV_per_atom": 0, "magnetic_order_without_4f_moments": "ferromagnetic"}, "notes_on_the_results": {"notes": ["In 10²¹ V/m², Vzz comes out as −3.27 (asymmetry 0.47) at Ho. That isn't given as a value, since the 4f electrons are frozen as a round shell, which leaves out their own gradient.", "By Löwdin's projections, Co1's d orbitals hold 7.96 electrons, and dxy + dx²−y² − (dxz + dyz)/2 − dz² is +0.09, with z along the axis of Vzz; Co2's d orbitals hold 8.03 electrons, and dxy + dx²−y² − (dxz + dyz)/2 − dz² is −0.14, with z along the axis of Vzz. These counts move charge from anions to cations, so they compare only between sites with like neighbours, and to about 0.03 electron. A positive imbalance makes Vzz more positive, but uneven p orbitals, which aren't counted, often outweigh it.", "At Ge1, Ge2, Ge3 and Ge4, a coarser mesh of k-points may change the gradient by up to a quarter, or by 0.04 × 10²¹ V/m² where it is small."]}, "run_times": {"this_property": ["Our DFT code, r²SCAN single point with electric field gradients, 2 runs (20 atoms, spin-polarised): 3.0 min (288 k-points) and 4.7 min (660 k-points) on 16 vCPUs (AMD EPYC).", "Our DFT code, r²SCAN single point (20 atoms, 324 k-points, spin-polarised): 3.0 min on 16 vCPUs (AMD EPYC).", "Together these used 2.9 vCPU-hours."]}}